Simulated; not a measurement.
{"formula": "Hf2ZnGe", "space_group": "P2_1/m", "property": "orbital make-up of the electronic states", "method": {"name": "r²SCAN, with Löwdin's projections of the states", "program": "our DFT code", "known_error": "In our tests on 61 crystals, our DFT code and VASP agreed within 0.05 eV on a centre and 1 point on a share nine times in ten, but another choice of orbitals often changes a share by 10 to 60% of itself, and typically moves a centre by 0.1 eV, or by 0.3 for an early metal's d and 0.7 for a metal's p."}, "notes": ["Our DFT code projects the states on free atoms' orbitals, made orthogonal by Löwdin's method, and our own script averages over energy, so counts and shares are approximate.", "A shell's centre is the mean energy of the middle 80% of its filled states, over all its element's atoms, and its marks are the means around their 10% and 90% points. Its count includes its share of the bonds, so a formally empty shell has one too.", "In our tests against measurement (in arXiv:1505.05245 and arXiv:2007.11150), r²SCAN put the d states of Zn and Cd 1.6 to 3.2 eV too high.", "Energies are from the Fermi level, and states are counted down to −17 eV. A shell may have gaps between its marks, so its centre is a mean and needn't be a level. Weight in a distant band can pull a mark far out, and the centre too.", "Densities of states are of both spins, and are converged to about 5%, except beside narrow peaks and in dips. Those at the Fermi level are averaged over about 0.1 eV, so beside a steep edge they take in its tail.", "The rest of the states lies in shells that aren't named, such as most elements' outer s, or in no orbital, as between the atoms. Most metals' empty p shells aren't projected on, so their neighbours' counts and shares take in part of that weight.", "These states are calculated without spin–orbit coupling, which would split Hf 5d."], "structure": {"cell": {"a": 5.364, "b": 3.745, "c": 7.674, "beta": 109.94}, "sites": [["Hf", "2e", 0.2162, 0.25, 0.4268], ["Hf", "2e", 0.7185, 0.25, 0.9287], ["Zn", "2e", 0.6259, 0.25, 0.291], ["Ge", "2e", 0.1317, 0.25, 0.7913]], "relaxed_in": "r²SCAN", "starting_structure": "a calculated one from the Alexandria database"}, "values": {"filled_shells": {"Hf 5d": {"electrons_per_atom": 3.3, "centre_eV": -1.96, "lower_mark_eV": -6.2, "upper_mark_eV": -0.4}, "Zn 3d": {"electrons_per_atom": 9.9, "centre_eV": -7.5, "lower_mark_eV": -7.6, "upper_mark_eV": -7.3}, "Ge 4s": {"electrons_per_atom": 1.3, "centre_eV": -9.33, "lower_mark_eV": -10.7, "upper_mark_eV": -4.7}, "Ge 4p": {"electrons_per_atom": 3.4, "centre_eV": -3.28, "lower_mark_eV": -6.3, "upper_mark_eV": -1.4}}, "states_at_the_fermi_level_per_eV_per_atom": 0.48, "mean_states_per_eV_per_atom_in_ranges_from_the_fermi_level": {"−1.5 to 0 eV": 0.7, "−0.3 to 0 eV": 0.48, "0 to 0.3 eV": 0.47, "0 to 1.5 eV": 0.36}, "shares_at_the_fermi_level_percent": {"Hf 5d": 87, "Ge 4p": 4, "Zn 3d": 1, "the rest": 7}, "states_at_the_fermi_level_per_eV_per_atom_of_its_element": {"Hf 5d": 0.83, "Zn 3d": 0.026, "Ge 4s": 0.009, "Ge 4p": 0.079}}, "ground_state": {"method": "r²SCAN", "program": "our DFT code", "energy_above_hull_meV_per_atom": 30, "magnetic_order": "none"}, "notes_on_the_results": {"notes": ["Within 1.5 eV of the Fermi level the density of states, per eV and atom and averaged over about 0.1 eV, is highest (1.03) at −1.05 eV. It stays above half of that from −1.38 to −0.28 eV. Within 1.5 eV of the Fermi level it is lowest (0.21) at +1.25 eV."]}, "run_times": {"this_property": ["Our DFT code, r²SCAN single point with density of states (8 atoms, 350 k-points, 2,106-point k-mesh for the density of states): 54 s on 16 vCPUs (AMD EPYC)."]}}